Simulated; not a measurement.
{"material": "amorphous Ta₅₄Al₂₉Ti₁₇ oxide", "nominal_atomic_percent": {"Al": 9.28, "O": 68.0, "Ta": 17.28, "Ti": 5.44}, "how_its_cells_were_made": "The learned potential PET-MAD-S 1.6 cooled 6 melts of about 99 atoms (starting temperature 4000 to 4500 K) at 88 to 99 K/ps, with its pressure corrected to DFT's, to 45% of their starting temperature, and then to 300 K in a few ps. VASP, in r²SCAN+rVV10 without spin, then relaxed each glass's atoms and volume at 0 K. Springs kept the hot anions from pairing. So fast a quench leaves more disorder than a real glass has, and the composition may really crystallise or unmix.", "cells": 6, "density": {"method": "The volume that VASP's r²SCAN+rVV10 gave after the learned potential's quench.", "known_error": "It was 4% from the measured density (root mean square) in 45 oxide glasses and dense films.", "g_per_cm3": 6.12}, "thermal_conductivity": {"method": "Calculated by the harmonic theory of Allen and Feldman, in r²SCAN+rVV10 without spin, by our plane-wave PAW DFT code. That relaxed each cell's atoms again at its volume, to 0.003 eV/Å, and found its force constants by perturbation theory, at 500 eV and Γ. They were interpolated to 4×4×4 wavevectors, with the long-ranged forces of the Born charges. A mode's diffusivity sums its couplings to the others by the heat flux, and we gave that sum's delta function a Gaussian's standard deviation of 1.2 to 1.3 meV, which is four spacings of the lower half of the modes. The modes have Bose–Einstein statistics, and the structure is frozen at every temperature. Anharmonicity, the long free paths of sound waves, any electrons' heat and a film's interfaces are left out.", "known_error": "It usually reads low, and it failed its check on films. For about 55 bulk oxide glasses at room temperature, it gave a median 0.8 of the measured value, and 0.65 to 1.1 for eight in ten. About a quarter of those were measured as diffusivities, which we multiplied by our own heat capacities. For 19 oxide and nitride films the median was 0.8 too, but that range was 0.5 to 1.6, and it predicted the changes between one laboratory's films no better than assuming none. In–Zn and In–Ga–Zn oxides read 0.45 to 0.75, and no oxide of Hf or Zr could be checked. Other temperatures are nearly unchecked, and the cold values can be much lower still, as Si₃N₄'s was at 100 K.", "numerical_tests": "In tests on three to fourteen oxide cells each, other k-points, a higher cutoff or HSE06 moved the value at 300 K by under 2%. Twice the atoms moved Al₂O₃'s by 2%, and SiO₂'s by −1 ± 8%. VASP's force constants, with our own sum, agreed within 3% in two cells.", "cautions": ["Some of these results are doubtful; see the notes after them."], "at_300_k_w_per_m_k": 0.768, "its_standard_error_over_the_cells": 0.02, "by_cell_at_300_k_w_per_m_k": {"1": 0.747, "2": 0.735, "3": 0.856, "4": 0.698, "5": 0.789, "6": 0.782}, "thermal_diffusivity_at_300_k_mm2_per_s": 0.335, "by_temperature_w_per_m_k": {"100 K": 0.364, "150 K": 0.512, "200 K": 0.623, "250 K": 0.706, "300 K": 0.768, "400 K": 0.851, "500 K": 0.9, "600 K": 0.93}, "notes_on_the_results": {"cautions": ["In cell 6, some interpolated modes away from Γ are imaginary, and are left out."]}}, "minimum_thermal_conductivity": {"method": "Cahill and Pohl's formula, for comparison, with the speeds of sound from Voigt's averages of VASP's r²SCAN+rVV10 elastic constants. For those a learned potential proposed how the ions follow a strain.", "known_error": "For about 75 oxides and nitrides, the value at 300 K was a median 1.0 times the measured one, and 0.7 to 1.6 for eight in ten. Such cells' Young's moduli average about a fifth under the measured ones, so the speeds are probably a tenth low.", "longitudinal_and_transverse_speeds_km_per_s": [4.73, 2.66], "at_300_k_w_per_m_k": 0.92, "at_high_temperature_w_per_m_k": 1.0}, "thermodynamics": {"method": "Our harmonic sums over the same r²SCAN+rVV10 modes of our DFT code, at constant volume.", "known_error": "They weren't checked against measurements. They leave out anharmonicity, expansion, the glass transition and the configurational entropy.", "heat_capacity_j_per_g_k": {"100 K": 0.147, "150 K": 0.225, "200 K": 0.288, "250 K": 0.337, "300 K": 0.375, "400 K": 0.425, "500 K": 0.456, "600 K": 0.475}, "vibrational_entropy_at_300_k_j_per_k_and_mole_of_atoms": 18.1, "zero_point_energy_mev_per_atom": 77.2}, "vibrations": {"method": "Our sums over the same harmonic r²SCAN+rVV10 modes and Allen–Feldman diffusivities of our DFT code, with the cells pooled. A participation ratio is 1 where all atoms share a mode's energy equally.", "known_error": "They weren't checked against measurements. In four cells of various glasses, VASP's wavenumbers agreed within about 5 cm⁻¹ (root mean square). So small a cell describes the lowest band poorly, and overstates a localised mode's participation ratio.", "columns": ["per cent of the modes", "their mean diffusivity in mm²/s", "per cent of the conductivity at 300 K", "their mean participation ratio at Γ", "per cent of the infrared intensity at Γ, by the Born charges of every cell"], "by_wavenumber_per_cm": {"0 to 100": [8.5, 0.546, 19.2, 0.21, 0.6], "100 to 200": [15.3, 0.366, 22.5, 0.34, 3.4], "200 to 300": [16.0, 0.347, 20.6, 0.42, 10.3], "300 to 400": [14.2, 0.315, 15.0, 0.4, 12.7], "400 to 500": [11.7, 0.234, 8.0, 0.31, 12.2], "500 to 600": [10.0, 0.207, 5.0, 0.25, 18.0], "600 to 700": [8.4, 0.238, 4.0, 0.23, 20.7], "700 to 800": [5.9, 0.297, 2.8, 0.22, 10.9], "800 to 900": [5.0, 0.322, 2.0, 0.21, 6.7], "900 to 1000": [4.1, 0.231, 0.9, 0.13, 3.6], "1000 to 1100": [1.0, 0.073, 0.1, 0.07, 0.8]}}, "dielectric_response": {"method": "Perturbation theory in r²SCAN+rVV10 by our DFT code, on a shifted 2×2×2 mesh, with the ions' part from the harmonic modes at Γ. One soft mode can dominate that part in a cell, so these are medians over every cell.", "known_error": "These weren't themselves checked against measurements. In 356 oxide cells both constants were a median 2% above those of a method in VASP, whose static constant erred by about 25% against measured oxides. That one was 1.6 to 1.8 times too high for five of nine films with much La or Zr, and only 0.4 to 0.6 of the four highest measured constants, those of Nb₂O₅, SrTa₂O₆, LaLuO₃ and a bismuth borate.", "electronic_dielectric_constant": 3.99, "static_dielectric_constant": 17.0, "mean_born_charges_e": {"Al": 3.28, "O": -2.3, "Ta": 5.79, "Ti": 4.69}}, "run_times": ["r²SCAN+rVV10 relaxation, perturbation theory with a field and Allen–Feldman sums in our DFT code, 6 runs (97 to 103 atoms): 411 to 621 s each on 16 vCPUs (AMD EPYC)."]}